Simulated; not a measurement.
{"series": "A molecule breaks one of a surface atom's bonds (the etchant: HCl; the proton's relay: none; the surface: α-cristobalite SiO₂(101) with 4.9 single silanols per nm²; the site: 1; the bond: to *O (a back bond); the atom's bonds to the solid: 1; the added atom: Si through O)", "what_changes": "the atom's end groups", "about": "These values are gathered from the members' own records, and the series may have further members that aren't given here. A pair of members is compared in the methods that have both. The methods disagree on it if two put it in opposite orders, each by more than any stated margin, and it's otherwise too close to tell if one is within that margin. Signs are counted likewise. A percentage is null where the mean size is within the margin. Agreement between methods doesn't show that they're right.", "quantities": [{"quantity": "the barrier from the lowest earlier minimum on the surface to the saddle, in eV", "methods_and_checks": ["Plane-wave PAW DFT on slabs in VASP 6.6.1, with no zero-point terms. A learned potential proposed the structures, r²SCAN+rVV10 converged them, and any other method is a single point on those. Where 17 saddles from the same search were set against experiments, mostly for small molecules on silicon and metals, r²SCAN+rVV10's energy from the gas was off by 0.38 eV on average (70% of their mean size), and too low in 16. Against seven measured activation energies of eliminations from silanes, halodisilanes and germanes in the gas, r²SCAN+rVV10 with zero-point terms was off by 0.18 eV on average (8%), and missed our mark on the changes between like reactions (0.28 eV off, or about 100% of their mean size). On those molecules ωB97M-V (7%) and CCSD(T) (5%) met our marks. The highest step of one atom's removal didn't predict the measured activation energies of eight whole etches of Si and SiO₂, and missed our mark. Three of those, all by halogens or their atoms, had a stage for which no path to a stable product was found, and the other five were off by 0.8 eV on average (about 80%). These checks, and any counts of repeated searches, are from calculations in our DFT code, another code. The quickest 26 of 28 steps that were searched afresh in both codes had the same sort of outcome, though in one a search found only a part of the path. Their r²SCAN+rVV10 barriers and other energies differed by a mean 0.018 eV (under 2%), and by at most 0.05 eV but for two reaction energies (0.13 and 0.28 eV), whose searches probably found different products. The other 2 weren't compared. RPBE has no dispersion term, so can put a state that dispersion binds, as it does a large adsorbed molecule, far too high. The methods' agreement is therefore also counted without it. A value “on a cluster” is a hybrid's on the slab, corrected to the named method on a cluster that is cut from it, and so isn't independent of that hybrid's."], "members": [{"member": "(CH₃)₃", "r²SCAN+rVV10": 1.4, "HSE06-D3(BJ)": 1.41, "rev-vdW-DF2": 1.3, "RPBE": 1.46}, {"member": "F(CH₃)₂", "r²SCAN+rVV10": 1.31, "HSE06-D3(BJ)": 1.36, "rev-vdW-DF2": 1.24, "RPBE": 1.3}, {"member": "F₂(CH₃)", "r²SCAN+rVV10": 1.37, "CCSD(T) on a cluster": 1.55, "HSE06-D3(BJ)": 1.39, "rev-vdW-DF2": 1.3, "RPBE": 1.34, "ωB97M-V on a cluster": 1.41}, {"member": "F₃", "r²SCAN+rVV10": 1.19, "CCSD(T) on a cluster": 1.42, "HSE06-D3(BJ)": 1.23, "rev-vdW-DF2": 1.18, "RPBE": 1.3, "ωB97M-V on a cluster": 1.28}], "agreement": {"margin": 0.03, "all methods but RPBE and CCSD(T) on a cluster and ωB97M-V on a cluster": {"on_each_member's_sign": {"agree": 4, "disagree": 0}, "on_each_pair's_order": {"agree": 4, "disagree": 0, "too_close_to_tell": 2}}, "all methods": {"on_each_member's_sign": {"agree": 4, "disagree": 0}, "on_each_pair's_order": {"agree": 3, "disagree": 0, "too_close_to_tell": 3}}, "HSE06-D3(BJ) against r²SCAN+rVV10": {"on_each_member's_sign": {"agree": 4, "disagree": 0}, "on_each_pair's_order": {"agree": 4, "disagree": 0, "too_close_to_tell": 2}, "mean_difference": 0.03, "mean_absolute_difference_as_percent_of_the_mean_size": 2.3, "mean_absolute_difference_in_changes_between_members_as_percent_of_their_mean_size": 20.3}, "rev-vdW-DF2 against r²SCAN+rVV10": {"on_each_member's_sign": {"agree": 4, "disagree": 0}, "on_each_pair's_order": {"agree": 5, "disagree": 0, "too_close_to_tell": 1}, "mean_difference": -0.0625, "mean_absolute_difference_as_percent_of_the_mean_size": 4.7, "mean_absolute_difference_in_changes_between_members_as_percent_of_their_mean_size": 39.1}, "RPBE against r²SCAN+rVV10": {"on_each_member's_sign": {"agree": 4, "disagree": 0}, "on_each_pair's_order": {"agree": 4, "disagree": 0, "too_close_to_tell": 2}, "mean_difference": 0.0325, "mean_absolute_difference_as_percent_of_the_mean_size": 4.0, "mean_absolute_difference_in_changes_between_members_as_percent_of_their_mean_size": 71.0}, "CCSD(T) on a cluster against r²SCAN+rVV10": {"on_each_member's_sign": {"agree": 2, "disagree": 0}, "on_each_pair's_order": {"agree": 1, "disagree": 0}, "mean_difference": 0.205, "mean_absolute_difference_as_percent_of_the_mean_size": 16.0, "mean_absolute_difference_in_changes_between_members_as_percent_of_their_mean_size": 27.8}, "ωB97M-V on a cluster against r²SCAN+rVV10": {"on_each_member's_sign": {"agree": 2, "disagree": 0}, "on_each_pair's_order": {"agree": 1, "disagree": 0}, "mean_difference": 0.065, "mean_absolute_difference_as_percent_of_the_mean_size": 5.1, "mean_absolute_difference_in_changes_between_members_as_percent_of_their_mean_size": 27.8}}}, {"quantity": "the largest rise on the whole way from the reactants to the products, any desorption included, in eV", "methods_and_checks": ["Plane-wave PAW DFT on slabs in VASP 6.6.1, with no zero-point terms. A learned potential proposed the structures, r²SCAN+rVV10 converged them, and any other method is a single point on those. Where 17 saddles from the same search were set against experiments, mostly for small molecules on silicon and metals, r²SCAN+rVV10's energy from the gas was off by 0.38 eV on average (70% of their mean size), and too low in 16. Against seven measured activation energies of eliminations from silanes, halodisilanes and germanes in the gas, r²SCAN+rVV10 with zero-point terms was off by 0.18 eV on average (8%), and missed our mark on the changes between like reactions (0.28 eV off, or about 100% of their mean size). On those molecules ωB97M-V (7%) and CCSD(T) (5%) met our marks. The highest step of one atom's removal didn't predict the measured activation energies of eight whole etches of Si and SiO₂, and missed our mark. Three of those, all by halogens or their atoms, had a stage for which no path to a stable product was found, and the other five were off by 0.8 eV on average (about 80%). These checks, and any counts of repeated searches, are from calculations in our DFT code, another code. The quickest 26 of 28 steps that were searched afresh in both codes had the same sort of outcome, though in one a search found only a part of the path. Their r²SCAN+rVV10 barriers and other energies differed by a mean 0.018 eV (under 2%), and by at most 0.05 eV but for two reaction energies (0.13 and 0.28 eV), whose searches probably found different products. The other 2 weren't compared. RPBE has no dispersion term, so can put a state that dispersion binds, as it does a large adsorbed molecule, far too high. The methods' agreement is therefore also counted without it. A value “on a cluster” is a hybrid's on the slab, corrected to the named method on a cluster that is cut from it, and so isn't independent of that hybrid's."], "members": [{"member": "(CH₃)₃", "r²SCAN+rVV10": 1.4, "HSE06-D3(BJ)": 1.41, "rev-vdW-DF2": 1.3, "RPBE": 1.46}, {"member": "F(CH₃)₂", "r²SCAN+rVV10": 1.31, "HSE06-D3(BJ)": 1.36, "rev-vdW-DF2": 1.24, "RPBE": 1.3}, {"member": "F₂(CH₃)", "r²SCAN+rVV10": 1.37, "CCSD(T) on a cluster": 1.55, "HSE06-D3(BJ)": 1.39, "rev-vdW-DF2": 1.3, "RPBE": 1.34, "ωB97M-V on a cluster": 1.41}, {"member": "F₃", "r²SCAN+rVV10": 1.19, "CCSD(T) on a cluster": 1.42, "HSE06-D3(BJ)": 1.23, "rev-vdW-DF2": 1.18, "RPBE": 1.3, "ωB97M-V on a cluster": 1.28}], "agreement": {"margin": 0.03, "all methods but RPBE and CCSD(T) on a cluster and ωB97M-V on a cluster": {"on_each_member's_sign": {"agree": 4, "disagree": 0}, "on_each_pair's_order": {"agree": 4, "disagree": 0, "too_close_to_tell": 2}}, "all methods": {"on_each_member's_sign": {"agree": 4, "disagree": 0}, "on_each_pair's_order": {"agree": 3, "disagree": 0, "too_close_to_tell": 3}}, "HSE06-D3(BJ) against r²SCAN+rVV10": {"on_each_member's_sign": {"agree": 4, "disagree": 0}, "on_each_pair's_order": {"agree": 4, "disagree": 0, "too_close_to_tell": 2}, "mean_difference": 0.03, "mean_absolute_difference_as_percent_of_the_mean_size": 2.3, "mean_absolute_difference_in_changes_between_members_as_percent_of_their_mean_size": 20.3}, "rev-vdW-DF2 against r²SCAN+rVV10": {"on_each_member's_sign": {"agree": 4, "disagree": 0}, "on_each_pair's_order": {"agree": 5, "disagree": 0, "too_close_to_tell": 1}, "mean_difference": -0.0625, "mean_absolute_difference_as_percent_of_the_mean_size": 4.7, "mean_absolute_difference_in_changes_between_members_as_percent_of_their_mean_size": 39.1}, "RPBE against r²SCAN+rVV10": {"on_each_member's_sign": {"agree": 4, "disagree": 0}, "on_each_pair's_order": {"agree": 4, "disagree": 0, "too_close_to_tell": 2}, "mean_difference": 0.0325, "mean_absolute_difference_as_percent_of_the_mean_size": 4.0, "mean_absolute_difference_in_changes_between_members_as_percent_of_their_mean_size": 71.0}, "CCSD(T) on a cluster against r²SCAN+rVV10": {"on_each_member's_sign": {"agree": 2, "disagree": 0}, "on_each_pair's_order": {"agree": 1, "disagree": 0}, "mean_difference": 0.205, "mean_absolute_difference_as_percent_of_the_mean_size": 16.0, "mean_absolute_difference_in_changes_between_members_as_percent_of_their_mean_size": 27.8}, "ωB97M-V on a cluster against r²SCAN+rVV10": {"on_each_member's_sign": {"agree": 2, "disagree": 0}, "on_each_pair's_order": {"agree": 1, "disagree": 0}, "mean_difference": 0.065, "mean_absolute_difference_as_percent_of_the_mean_size": 5.1, "mean_absolute_difference_in_changes_between_members_as_percent_of_their_mean_size": 27.8}}}, {"quantity": "the saddle's energy from the gas, in eV", "methods_and_checks": ["Plane-wave PAW DFT on slabs in VASP 6.6.1, with no zero-point terms. A learned potential proposed the structures, r²SCAN+rVV10 converged them, and any other method is a single point on those. Where 17 saddles from the same search were set against experiments, mostly for small molecules on silicon and metals, r²SCAN+rVV10's energy from the gas was off by 0.38 eV on average (70% of their mean size), and too low in 16. Against seven measured activation energies of eliminations from silanes, halodisilanes and germanes in the gas, r²SCAN+rVV10 with zero-point terms was off by 0.18 eV on average (8%), and missed our mark on the changes between like reactions (0.28 eV off, or about 100% of their mean size). On those molecules ωB97M-V (7%) and CCSD(T) (5%) met our marks. The highest step of one atom's removal didn't predict the measured activation energies of eight whole etches of Si and SiO₂, and missed our mark. Three of those, all by halogens or their atoms, had a stage for which no path to a stable product was found, and the other five were off by 0.8 eV on average (about 80%). These checks, and any counts of repeated searches, are from calculations in our DFT code, another code. The quickest 26 of 28 steps that were searched afresh in both codes had the same sort of outcome, though in one a search found only a part of the path. Their r²SCAN+rVV10 barriers and other energies differed by a mean 0.018 eV (under 2%), and by at most 0.05 eV but for two reaction energies (0.13 and 0.28 eV), whose searches probably found different products. The other 2 weren't compared. RPBE has no dispersion term, so can put a state that dispersion binds, as it does a large adsorbed molecule, far too high. The methods' agreement is therefore also counted without it. A value “on a cluster” is a hybrid's on the slab, corrected to the named method on a cluster that is cut from it, and so isn't independent of that hybrid's."], "members": [{"member": "(CH₃)₃", "r²SCAN+rVV10": 0.9, "CCSD(T) on a cluster": 1.1, "HSE06-D3(BJ)": 0.92, "rev-vdW-DF2": 0.85, "RPBE": 1.35, "ωB97M-V on a cluster": 0.94}, {"member": "F(CH₃)₂", "r²SCAN+rVV10": 0.8, "CCSD(T) on a cluster": 0.99, "HSE06-D3(BJ)": 0.84, "rev-vdW-DF2": 0.77, "RPBE": 1.16, "ωB97M-V on a cluster": 0.86}, {"member": "F₂(CH₃)", "r²SCAN+rVV10": 0.85, "CCSD(T) on a cluster": 1.08, "HSE06-D3(BJ)": 0.9, "rev-vdW-DF2": 0.84, "RPBE": 1.33, "ωB97M-V on a cluster": 0.93}, {"member": "F₃", "r²SCAN+rVV10": 0.76, "CCSD(T) on a cluster": 1.02, "HSE06-D3(BJ)": 0.82, "rev-vdW-DF2": 0.77, "RPBE": 1.25, "ωB97M-V on a cluster": 0.87}], "agreement": {"margin": 0.03, "all methods but CCSD(T) on a cluster and RPBE and ωB97M-V on a cluster": {"on_each_member's_sign": {"agree": 4, "disagree": 0}, "on_each_pair's_order": {"agree": 4, "disagree": 0, "too_close_to_tell": 2}}, "all methods": {"on_each_member's_sign": {"agree": 4, "disagree": 0}, "on_each_pair's_order": {"agree": 4, "disagree": 1, "too_close_to_tell": 1}}, "HSE06-D3(BJ) against r²SCAN+rVV10": {"on_each_member's_sign": {"agree": 4, "disagree": 0}, "on_each_pair's_order": {"agree": 4, "disagree": 0, "too_close_to_tell": 2}, "mean_difference": 0.0425, "mean_absolute_difference_as_percent_of_the_mean_size": 5.1, "mean_absolute_difference_in_changes_between_members_as_percent_of_their_mean_size": 27.7}, "rev-vdW-DF2 against r²SCAN+rVV10": {"on_each_member's_sign": {"agree": 4, "disagree": 0}, "on_each_pair's_order": {"agree": 4, "disagree": 0, "too_close_to_tell": 2}, "mean_difference": -0.02, "mean_absolute_difference_as_percent_of_the_mean_size": 3.0, "mean_absolute_difference_in_changes_between_members_as_percent_of_their_mean_size": 42.6}, "CCSD(T) on a cluster against r²SCAN+rVV10": {"on_each_member's_sign": {"agree": 4, "disagree": 0}, "on_each_pair's_order": {"agree": 4, "disagree": 0, "too_close_to_tell": 2}, "mean_difference": 0.22, "mean_absolute_difference_as_percent_of_the_mean_size": 26.6, "mean_absolute_difference_in_changes_between_members_as_percent_of_their_mean_size": 51.1}, "RPBE against r²SCAN+rVV10": {"on_each_member's_sign": {"agree": 4, "disagree": 0}, "on_each_pair's_order": {"agree": 4, "disagree": 1, "too_close_to_tell": 1}, "mean_difference": 0.445, "mean_absolute_difference_as_percent_of_the_mean_size": 53.8, "mean_absolute_difference_in_changes_between_members_as_percent_of_their_mean_size": 89.4}, "ωB97M-V on a cluster against r²SCAN+rVV10": {"on_each_member's_sign": {"agree": 4, "disagree": 0}, "on_each_pair's_order": {"agree": 4, "disagree": 0, "too_close_to_tell": 2}, "mean_difference": 0.0725, "mean_absolute_difference_as_percent_of_the_mean_size": 8.8, "mean_absolute_difference_in_changes_between_members_as_percent_of_their_mean_size": 48.9}}}, {"quantity": "the adsorption energy, in eV", "methods_and_checks": ["Plane-wave PAW DFT on slabs in VASP 6.6.1, with no zero-point terms. A learned potential proposed the structures, r²SCAN+rVV10 converged them, and any other method is a single point on those. Where 17 saddles from the same search were set against experiments, mostly for small molecules on silicon and metals, r²SCAN+rVV10's energy from the gas was off by 0.38 eV on average (70% of their mean size), and too low in 16. Against seven measured activation energies of eliminations from silanes, halodisilanes and germanes in the gas, r²SCAN+rVV10 with zero-point terms was off by 0.18 eV on average (8%), and missed our mark on the changes between like reactions (0.28 eV off, or about 100% of their mean size). On those molecules ωB97M-V (7%) and CCSD(T) (5%) met our marks. The highest step of one atom's removal didn't predict the measured activation energies of eight whole etches of Si and SiO₂, and missed our mark. Three of those, all by halogens or their atoms, had a stage for which no path to a stable product was found, and the other five were off by 0.8 eV on average (about 80%). These checks, and any counts of repeated searches, are from calculations in our DFT code, another code. The quickest 26 of 28 steps that were searched afresh in both codes had the same sort of outcome, though in one a search found only a part of the path. Their r²SCAN+rVV10 barriers and other energies differed by a mean 0.018 eV (under 2%), and by at most 0.05 eV but for two reaction energies (0.13 and 0.28 eV), whose searches probably found different products. The other 2 weren't compared. RPBE has no dispersion term, so can put a state that dispersion binds, as it does a large adsorbed molecule, far too high. The methods' agreement is therefore also counted without it. A value “on a cluster” is a hybrid's on the slab, corrected to the named method on a cluster that is cut from it, and so isn't independent of that hybrid's."], "members": [{"member": "(CH₃)₃", "r²SCAN+rVV10": -0.5, "HSE06-D3(BJ)": -0.49, "rev-vdW-DF2": -0.45, "RPBE": -0.11}, {"member": "F(CH₃)₂", "r²SCAN+rVV10": -0.51, "HSE06-D3(BJ)": -0.53, "rev-vdW-DF2": -0.47, "RPBE": -0.14}, {"member": "F₂(CH₃)", "r²SCAN+rVV10": -0.51, "CCSD(T) on a cluster": -0.48, "HSE06-D3(BJ)": -0.49, "rev-vdW-DF2": -0.46, "RPBE": 0.0, "ωB97M-V on a cluster": -0.48}, {"member": "F₃", "r²SCAN+rVV10": -0.43, "CCSD(T) on a cluster": -0.4, "HSE06-D3(BJ)": -0.42, "rev-vdW-DF2": -0.4, "RPBE": -0.05, "ωB97M-V on a cluster": -0.41}], "agreement": {"margin": 0.03, "all methods but RPBE and CCSD(T) on a cluster and ωB97M-V on a cluster": {"on_each_member's_sign": {"agree": 4, "disagree": 0}, "on_each_pair's_order": {"agree": 3, "disagree": 0, "too_close_to_tell": 3}}, "all methods": {"on_each_member's_sign": {"agree": 3, "disagree": 0, "too_close_to_tell": 1}, "on_each_pair's_order": {"agree": 2, "disagree": 1, "too_close_to_tell": 3}}, "HSE06-D3(BJ) against r²SCAN+rVV10": {"on_each_member's_sign": {"agree": 4, "disagree": 0}, "on_each_pair's_order": {"agree": 3, "disagree": 0, "too_close_to_tell": 3}, "mean_difference": 0.005, "mean_absolute_difference_as_percent_of_the_mean_size": 3.1, "mean_absolute_difference_in_changes_between_members_as_percent_of_their_mean_size": 48.0}, "rev-vdW-DF2 against r²SCAN+rVV10": {"on_each_member's_sign": {"agree": 4, "disagree": 0}, "on_each_pair's_order": {"agree": 3, "disagree": 0, "too_close_to_tell": 3}, "mean_difference": 0.0425, "mean_absolute_difference_as_percent_of_the_mean_size": 8.7, "mean_absolute_difference_in_changes_between_members_as_percent_of_their_mean_size": 28.0}, "RPBE against r²SCAN+rVV10": {"on_each_member's_sign": {"agree": 3, "disagree": 0, "too_close_to_tell": 1}, "on_each_pair's_order": {"agree": 2, "disagree": 1, "too_close_to_tell": 3}, "mean_difference": 0.412, "mean_absolute_difference_as_percent_of_the_mean_size": 84.6, "mean_absolute_difference_in_changes_between_members_as_percent_of_their_mean_size": 172.0}, "CCSD(T) on a cluster against r²SCAN+rVV10": {"on_each_member's_sign": {"agree": 2, "disagree": 0}, "on_each_pair's_order": {"agree": 1, "disagree": 0}, "mean_difference": 0.03, "mean_absolute_difference_as_percent_of_the_mean_size": 6.4, "mean_absolute_difference_in_changes_between_members_as_percent_of_their_mean_size": 0.0}, "ωB97M-V on a cluster against r²SCAN+rVV10": {"on_each_member's_sign": {"agree": 2, "disagree": 0}, "on_each_pair's_order": {"agree": 1, "disagree": 0}, "mean_difference": 0.025, "mean_absolute_difference_as_percent_of_the_mean_size": 5.3, "mean_absolute_difference_in_changes_between_members_as_percent_of_their_mean_size": 12.5}}}, {"quantity": "the reaction energy, in eV", "methods_and_checks": ["Plane-wave PAW DFT on slabs in VASP 6.6.1, with no zero-point terms. A learned potential proposed the structures, r²SCAN+rVV10 converged them, and any other method is a single point on those. Where 17 saddles from the same search were set against experiments, mostly for small molecules on silicon and metals, r²SCAN+rVV10's energy from the gas was off by 0.38 eV on average (70% of their mean size), and too low in 16. Against seven measured activation energies of eliminations from silanes, halodisilanes and germanes in the gas, r²SCAN+rVV10 with zero-point terms was off by 0.18 eV on average (8%), and missed our mark on the changes between like reactions (0.28 eV off, or about 100% of their mean size). On those molecules ωB97M-V (7%) and CCSD(T) (5%) met our marks. The highest step of one atom's removal didn't predict the measured activation energies of eight whole etches of Si and SiO₂, and missed our mark. Three of those, all by halogens or their atoms, had a stage for which no path to a stable product was found, and the other five were off by 0.8 eV on average (about 80%). These checks, and any counts of repeated searches, are from calculations in our DFT code, another code. The quickest 26 of 28 steps that were searched afresh in both codes had the same sort of outcome, though in one a search found only a part of the path. Their r²SCAN+rVV10 barriers and other energies differed by a mean 0.018 eV (under 2%), and by at most 0.05 eV but for two reaction energies (0.13 and 0.28 eV), whose searches probably found different products. The other 2 weren't compared. RPBE has no dispersion term, so can put a state that dispersion binds, as it does a large adsorbed molecule, far too high. The methods' agreement is therefore also counted without it. A value “on a cluster” is a hybrid's on the slab, corrected to the named method on a cluster that is cut from it, and so isn't independent of that hybrid's."], "members": [{"member": "(CH₃)₃", "r²SCAN+rVV10": 0.24, "CCSD(T) on a cluster": 0.41, "HSE06-D3(BJ)": 0.3, "rev-vdW-DF2": 0.22, "RPBE": -0.16, "ωB97M-V on a cluster": 0.36}, {"member": "F(CH₃)₂", "r²SCAN+rVV10": 0.44, "CCSD(T) on a cluster": 0.59, "HSE06-D3(BJ)": 0.48, "rev-vdW-DF2": 0.4, "RPBE": 0.09, "ωB97M-V on a cluster": 0.53}, {"member": "F₂(CH₃)", "r²SCAN+rVV10": 0.47, "CCSD(T) on a cluster": 0.62, "HSE06-D3(BJ)": 0.52, "rev-vdW-DF2": 0.42, "RPBE": 0.15, "ωB97M-V on a cluster": 0.56}, {"member": "F₃", "r²SCAN+rVV10": 0.52, "CCSD(T) on a cluster": 0.64, "HSE06-D3(BJ)": 0.53, "rev-vdW-DF2": 0.42, "RPBE": 0.22, "ωB97M-V on a cluster": 0.57}], "agreement": {"margin": 0.03, "all methods but CCSD(T) on a cluster and RPBE and ωB97M-V on a cluster": {"on_each_member's_sign": {"agree": 4, "disagree": 0}, "on_each_pair's_order": {"agree": 3, "disagree": 0, "too_close_to_tell": 3}}, "all methods": {"on_each_member's_sign": {"agree": 3, "disagree": 1}, "on_each_pair's_order": {"agree": 3, "disagree": 0, "too_close_to_tell": 3}}, "HSE06-D3(BJ) against r²SCAN+rVV10": {"on_each_member's_sign": {"agree": 4, "disagree": 0}, "on_each_pair's_order": {"agree": 4, "disagree": 0, "too_close_to_tell": 2}, "mean_difference": 0.04, "mean_absolute_difference_as_percent_of_the_mean_size": 9.6, "mean_absolute_difference_in_changes_between_members_as_percent_of_their_mean_size": 18.4}, "rev-vdW-DF2 against r²SCAN+rVV10": {"on_each_member's_sign": {"agree": 4, "disagree": 0}, "on_each_pair's_order": {"agree": 3, "disagree": 0, "too_close_to_tell": 3}, "mean_difference": -0.0525, "mean_absolute_difference_as_percent_of_the_mean_size": 12.6, "mean_absolute_difference_in_changes_between_members_as_percent_of_their_mean_size": 28.7}, "CCSD(T) on a cluster against r²SCAN+rVV10": {"on_each_member's_sign": {"agree": 4, "disagree": 0}, "on_each_pair's_order": {"agree": 4, "disagree": 0, "too_close_to_tell": 2}, "mean_difference": 0.147, "mean_absolute_difference_as_percent_of_the_mean_size": 35.3, "mean_absolute_difference_in_changes_between_members_as_percent_of_their_mean_size": 17.2}, "RPBE against r²SCAN+rVV10": {"on_each_member's_sign": {"agree": 3, "disagree": 1}, "on_each_pair's_order": {"agree": 5, "disagree": 0, "too_close_to_tell": 1}, "mean_difference": -0.343, "mean_absolute_difference_as_percent_of_the_mean_size": 82.0, "mean_absolute_difference_in_changes_between_members_as_percent_of_their_mean_size": 37.9}, "ωB97M-V on a cluster against r²SCAN+rVV10": {"on_each_member's_sign": {"agree": 4, "disagree": 0}, "on_each_pair's_order": {"agree": 4, "disagree": 0, "too_close_to_tell": 2}, "mean_difference": 0.0875, "mean_absolute_difference_as_percent_of_the_mean_size": 21.0, "mean_absolute_difference_in_changes_between_members_as_percent_of_their_mean_size": 24.1}}}]}